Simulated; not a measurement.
{"formula": "Cs3Nb2AsSe11", "space_group": "Cc", "property": "the gap and the moments in a hybrid functional", "method": {"name": "a hybrid functional, starting from the crystal as relaxed in r²SCAN+rVV10", "program": "dft", "settings": {"hybrid": "r2SCANh"}, "run_in": "r²SCANh", "as_run": ["The DFT code calculated the crystal as relaxed in r²SCAN+rVV10, with no atom moved, in r²SCANh, which has 10% exact exchange at every range, with the rest of exchange and correlation from r²SCAN."], "in_general": "Bands and any moments are made self-consistent in the hybrid from the ground state's magnetic order, with atoms held and without spin–orbit coupling. The less a crystal screens, the more exact exchange it needs. In our tests against 125 nonmagnetic solids' measured gaps, HSE06 was mostly nearer where PBE0 gave under 5 eV, which averaged 0.5 too wide. PBE0 was nearer above. Beyond 6.5 eV both fell short. The DFT code gives the levels and the moments, and our own scripts find the band edges among them."}, "notes": ["The DFT code calculated the crystal as relaxed in r²SCAN+rVV10, with no atom moved, in r²SCANh, which has 10% exact exchange at every range, with the rest of exchange and correlation from r²SCAN."], "structure": {"cell": {"a": 15.275, "b": 13.748, "c": 10.223, "beta": 98.51}, "sites": [["Cs", "4a", 0, 0.0682, 0], ["Cs", "4a", 0.1064, 0.4217, 0.7595], ["Cs", "4a", 0.2501, 0.0761, 0.6695], ["Nb", "4a", 0.1967, 0.2325, 0.2742], ["Nb", "4a", 0.3784, 0.2998, 0.0877], ["As", "4a", 0.4628, 0.1658, 0.8279], ["Se", "4a", 0.0268, 0.1659, 0.6712], ["Se", "4a", 0.0874, 0.31, 0.0856], ["Se", "4a", 0.1132, 0.3379, 0.4324], ["Se", "4a", 0.1305, 0.0868, 0.3299], ["Se", "4a", 0.2024, 0.2122, 0.0195], ["Se", "4a", 0.2929, 0.4608, 0.029], ["Se", "4a", 0.3005, 0.4055, 0.2478], ["Se", "4a", 0.3229, 0.2586, 0.4736], ["Se", "4a", 0.3638, 0.1716, 0.2918], ["Se", "4a", 0.3907, 0.1115, 0.013], ["Se", "4a", 0.3954, 0.3221, 0.8352]], "relaxed_in": "r²SCAN+rVV10", "starting_structure": "a measured one from the Crystallography Open Database"}, "values": {"band_gap_by_r²SCANh_in_eV": 1.94}, "notes_on_the_results": {"notes": ["Band gap (r²SCANh): 1.94 eV, indirect, from Γ to a point near k = (0.89, 0, −0.56). The least direct gap is 2.06 eV, at a point near k = (0.74, 0.11, −0.54). r²SCAN+rVV10's own gap is 1.41 eV, and its least direct gap is 1.52 eV. Here k is in the reciprocal axes of the conventional cell."]}, "run_times": {"this_calculation": ["r²SCANh single point with band energies (34 atoms, 9 k-points, bands at 7 k-points): 7.2 min on 32 vCPUs (AMD EPYC)."]}}